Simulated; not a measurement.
{"material": "amorphous Ta₅₄Nb₄₆ oxide", "nominal_atomic_percent": {"Nb": 13.14, "O": 71.43, "Ta": 15.43}, "how_its_cells_were_made": "The learned potential PET-MAD-S 1.6 cooled 6 melts of about 98 atoms (starting temperature 3800 to 4400 K) at 83 to 97 K/ps, with its pressure corrected to DFT's, to 45% of their starting temperature, and then to 300 K in a few ps. VASP, in r²SCAN+rVV10 without spin, then relaxed each glass's atoms and volume at 0 K. Springs kept the hot anions from pairing. So fast a quench leaves more disorder than a real glass has, and the composition may really crystallise or unmix.", "cells": 6, "density": {"method": "The volume that VASP's r²SCAN+rVV10 gave after the learned potential's quench.", "known_error": "It was 4% from the measured density (root mean square) in 45 oxide glasses and dense films.", "caution": "Some of these results are doubtful; see the notes after them.", "g_per_cm3": 5.7, "notes_on_the_results": {"caution": ["In cell 3, 9.3% of the volume lies over 2.2 Å from any atom, where another cell of this glass has 1%. Such holes can put the density, the conductivity and the dielectric constants far under a dense film's."]}}, "thermal_conductivity": {"method": "Calculated by the harmonic theory of Allen and Feldman, in r²SCAN+rVV10 without spin, by our plane-wave PAW DFT code. That relaxed each cell's atoms again at its volume, to 0.003 eV/Å, and found its force constants by perturbation theory, at 500 eV and Γ. They were interpolated to 4×4×4 wavevectors, with the long-ranged forces of the Born charges. A mode's diffusivity sums its couplings to the others by the heat flux, and we gave that sum's delta function a Gaussian's standard deviation of 1.1 to 1.2 meV, which is four spacings of the lower half of the modes. The modes have Bose–Einstein statistics, and the structure is frozen at every temperature. Anharmonicity, the long free paths of sound waves, any electrons' heat and a film's interfaces are left out.", "known_error": "It usually reads low, and it failed its check on films. For about 55 bulk oxide glasses at room temperature, it gave a median 0.8 of the measured value, and 0.65 to 1.1 for eight in ten. About a quarter of those were measured as diffusivities, which we multiplied by our own heat capacities. For 19 oxide and nitride films the median was 0.8 too, but that range was 0.5 to 1.6, and it predicted the changes between one laboratory's films no better than assuming none. In–Zn and In–Ga–Zn oxides read 0.45 to 0.75, and no oxide of Hf or Zr could be checked. Other temperatures are nearly unchecked, and the cold values can be much lower still, as Si₃N₄'s was at 100 K.", "numerical_tests": "In tests on three to fourteen oxide cells each, other k-points, a higher cutoff or HSE06 moved the value at 300 K by under 2%. Twice the atoms moved Al₂O₃'s by 2%, and SiO₂'s by −1 ± 8%. VASP's force constants, with our own sum, agreed within 3% in two cells.", "cautions": ["Some of these results are doubtful; see the notes after them."], "at_300_k_w_per_m_k": 0.64, "its_standard_error_over_the_cells": 0.02, "by_cell_at_300_k_w_per_m_k": {"1": 0.693, "2": 0.638, "3": 0.598, "4": 0.589, "5": 0.67, "6": 0.65}, "thermal_diffusivity_at_300_k_mm2_per_s": 0.314, "by_temperature_w_per_m_k": {"100 K": 0.336, "150 K": 0.452, "200 K": 0.535, "250 K": 0.595, "300 K": 0.64, "400 K": 0.699, "500 K": 0.734, "600 K": 0.755}, "notes_on_the_results": {"cautions": ["In cell 5, some interpolated modes away from Γ are imaginary, and are left out."]}}, "minimum_thermal_conductivity": {"method": "Cahill and Pohl's formula, for comparison, with the speeds of sound from Voigt's averages of VASP's r²SCAN+rVV10 elastic constants. For those a learned potential proposed how the ions follow a strain.", "known_error": "For about 75 oxides and nitrides, the value at 300 K was a median 1.0 times the measured one, and 0.7 to 1.6 for eight in ten. Such cells' Young's moduli average about a fifth under the measured ones, so the speeds are probably a tenth low.", "longitudinal_and_transverse_speeds_km_per_s": [3.94, 2.19], "at_300_k_w_per_m_k": 0.71, "at_high_temperature_w_per_m_k": 0.76}, "thermodynamics": {"method": "Our harmonic sums over the same r²SCAN+rVV10 modes of our DFT code, at constant volume.", "known_error": "They weren't checked against measurements. They leave out anharmonicity, expansion, the glass transition and the configurational entropy.", "heat_capacity_j_per_g_k": {"100 K": 0.152, "150 K": 0.225, "200 K": 0.282, "250 K": 0.325, "300 K": 0.357, "400 K": 0.4, "500 K": 0.425, "600 K": 0.441}, "vibrational_entropy_at_300_k_j_per_k_and_mole_of_atoms": 20.1, "zero_point_energy_mev_per_atom": 71.7}, "vibrations": {"method": "Our sums over the same harmonic r²SCAN+rVV10 modes and Allen–Feldman diffusivities of our DFT code, with the cells pooled. A participation ratio is 1 where all atoms share a mode's energy equally.", "known_error": "They weren't checked against measurements. In four cells of various glasses, VASP's wavenumbers agreed within about 5 cm⁻¹ (root mean square). So small a cell describes the lowest band poorly, and overstates a localised mode's participation ratio.", "columns": ["per cent of the modes", "their mean diffusivity in mm²/s", "per cent of the conductivity at 300 K", "their mean participation ratio at Γ", "per cent of the infrared intensity at Γ, by the Born charges of every cell"], "by_wavenumber_per_cm": {"0 to 100": [10.4, 0.53, 23.6, 0.26, 0.8], "100 to 200": [17.4, 0.345, 24.9, 0.39, 6.0], "200 to 300": [17.0, 0.312, 20.3, 0.42, 12.4], "300 to 400": [13.6, 0.256, 12.0, 0.36, 12.6], "400 to 500": [12.1, 0.196, 7.1, 0.28, 12.5], "500 to 600": [7.9, 0.194, 3.8, 0.19, 17.7], "600 to 700": [9.2, 0.238, 4.4, 0.23, 27.1], "700 to 800": [3.3, 0.173, 1.0, 0.16, 6.1], "800 to 900": [4.1, 0.378, 1.9, 0.23, 2.8], "900 to 1000": [4.6, 0.207, 1.0, 0.16, 1.9], "1000 to 1100": [0.2, 0.019, 0.0, 0.06, 0.1]}}, "dielectric_response": {"method": "Perturbation theory in r²SCAN+rVV10 by our DFT code, on a shifted 2×2×2 mesh, with the ions' part from the harmonic modes at Γ. One soft mode can dominate that part in a cell, so these are medians over every cell.", "known_error": "These weren't themselves checked against measurements. In 356 oxide cells both constants were a median 2% above those of a method in VASP, whose static constant erred by about 25% against measured oxides. That one was 1.6 to 1.8 times too high for five of nine films with much La or Zr, and only 0.4 to 0.6 of the four highest measured constants, those of Nb₂O₅, SrTa₂O₆, LaLuO₃ and a bismuth borate.", "electronic_dielectric_constant": 4.18, "static_dielectric_constant": 22.3, "mean_born_charges_e": {"Nb": 6.12, "O": -2.47, "Ta": 6.25}}, "run_times": ["r²SCAN+rVV10 relaxation, perturbation theory with a field and Allen–Feldman sums in our DFT code, 6 runs (98 atoms): 490 to 1,000 s each on 16 vCPUs (AMD EPYC)."]}